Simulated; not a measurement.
{"formula": "SiC", "space_group": "F-43m", "property": "point defect", "of": {"defect": "interstitial Na"}, "method": {"name": "r²SCAN supercell at one k-point, searched from several starting structures in PBEsol, corrected for its size, and set against HSE06's band edges, with the energies of the states that are stable or nearly so from a larger supercell of 144 atoms", "program": "VASP 6.6.1, with our DFT code for the band edges and the permittivity, and pydefect 0.10.1 for the correction", "known_error": "This sort of defect wasn't checked systematically, but donors' levels deeper than 0.1 eV were 0.4 eV from measured ones on average, and anion vacancies' 0.6 eV; formation energies were 0.5 eV off for Schottky and Frenkel pairs, nearly all in halides, and a like calculation of neutral oxygen vacancies was 0.8 eV off; those tests had no larger supercell."}, "notes": ["Charges from +1 to −1 were calculated, in a supercell of 72 atoms whose images lie 9.7 Å apart. There, at one mean-value k-point, away from Γ, VASP relaxed eight defect structures with PBEsol, and then, with r²SCAN, the best at each charge that the defect held. A relaxation stops, often at its first step in the second functional, once it is predicted to gain under 4 meV more in the first or 8 meV in the second, and that gain is counted. One that runs out of steps may have up to 50 meV left. The size correction (after Kumagai and Oba) uses a static permittivity of 9.8.", "Only its likeliest places were calculated, so a lower one may have been missed. Only the nearest neighbours are listed, so longer bonds may be left out.", "The remaining notes are on the crystal's structure and ground state.", "The gap in r²SCAN is typically 20 to 30% too narrow, by our tests."], "structure": {"cell": {"a": 4.356}, "sites": [["Si", "4a", 0, 0, 0], ["C", "4c", 0.25, 0.25, 0.25]], "relaxed_in": "r²SCAN", "starting_structure": "a measured one from the Crystallography Open Database"}, "values": {"host_band_gap_eV": 2.23, "stable_charges": [1, 0], "transition_levels": [{"charges": "+1/0", "above_valence_band_eV": 2.19, "below_conduction_band_eV": 0.04, "kind": "shallow donor"}], "formation_energy_with_fermi_level_at_valence_band_top_eV": {"+1": 5.2, "0": 7.39}, "formation_energy_with_fermi_level_in_mid_gap_eV": 6.31, "growth_for_these_energies": {"favours_the_defect": "most", "chemical_potentials_from_elements_at_0_K_eV": {"Na": 0.0}, "in_equilibrium_with": ["elemental Na"]}}, "ground_state": {"method": "r²SCAN", "program": "our DFT code", "energy_above_hull_meV_per_atom": 0, "magnetic_order": "none"}, "notes_on_the_results": {"notes": ["Aligned by the mean electrostatic potential, HSE06's valence-band top lies 0.50 eV below r²SCAN's, and its conduction-band bottom 0.01 eV above r²SCAN's, whose gap is 1.72 eV with the supercell's settings. Unless it is said below, a deep level stays put while those edges move, so its depth changes by that edge's shift.", "With r²SCAN, VASP also relaxed the states that are stable or nearly so in a larger supercell, of 144 atoms whose images lie 12.7 Å apart, and corrected them likewise. That changed their energies by −0.06 eV at +1. The results include those changes, while the structures and any other state's energy are the first cell's. Counting from the valence-band top, the first cell alone gave (+1/0) shallow, about 0.042 eV from the conduction-band bottom by a hydrogen-like model.", "The level (+1/0) is shallow: no deeper state of its electron was found by a search that began in PBEsol, and a hydrogen-like model with a calculated band mass of 0.29 free-electron masses binds it by roughly 0.042 eV.", "At a charge of +1, it has 4 C at 1.99 Å and 6 Si at 2.32 Å.", "The functionals r²SCAN, HSE06 and DD-RSH-CAM agree that this defect can turn positive (a donor level), and that it is stable at a charge of +1 and 0. A level counts here however deep it is, and needn't dope the crystal. The one level that can be compared is (+1/0): r²SCAN, HSE06 and DD-RSH-CAM make it shallow by the same hydrogen-like model, and differ by under 1% of the gap. These results aren't independent: each hybrid starts from r²SCAN's structures and spins and tries no other charge, and r²SCAN takes HSE06's band edges.", "Across a series of dopants between the atoms in this crystal, r²SCAN, HSE06 and DD-RSH-CAM agree on the trend of the levels that all three give as values. Among 9 dopants, 35 pairs of those levels have the same charges and lie at least 5% of the gap apart in some functional, and all three put 35 of these pairs in the same order. That leaves out any level that one of them doesn't settle, on which they may agree less. On whether a dopant can turn positive, negative, both or neither anywhere in the gap, they agree for 9 of the 9 whose stable charges all three give."]}, "run_times": {"this_property": ["Our DFT code, r²SCAN single point (2 atoms, 432 k-points): 3 s on 4 vCPUs (AMD EPYC).", "Our DFT code, HSE06 single point with band energies (2 atoms, 432 k-points, bands at 1 k-point): 4 s on 16 vCPUs (AMD EPYC).", "Our DFT code, r²SCAN single point with band energies (2 atoms, 10×10×10 k-mesh, bands at 4 k-points): 3 s on 4 vCPUs (AMD EPYC).", "Our DFT code, r²SCAN DFPT Γ-point phonons, permittivity and Born charges with their ground state (2 atoms, 432 k-points, further k-points of its own for the field's response): 5 s on 4 vCPUs (AMD EPYC).", "pydefect, finite-size charge corrections, 9 runs: 2 to 3 s each on 4 vCPUs (AMD EPYC), summing to 19 s.", "Its runs, timed or not, include those on the perfect crystal, and any on an element, but not those behind its hull of competing phases."]}}